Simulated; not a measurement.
{"formula": "CrFe2Pt", "space_group": "P4/mmm", "property": "orbital make-up of the electronic states", "method": {"name": "r²SCAN, with Löwdin's projections of the states", "program": "our DFT code", "known_error": "In our tests on 61 crystals, our DFT code and VASP agreed within 0.05 eV on a centre and 1 point on a share nine times in ten, but another choice of orbitals often changes a share by 10 to 60% of itself, and typically moves a centre by 0.1 eV, or by 0.3 for an early metal's d and 0.7 for a metal's p."}, "notes": ["Our DFT code projects the states on free atoms' orbitals, made orthogonal by Löwdin's method, and our own script averages over energy, so counts and shares are approximate.", "A shell's centre is the mean energy of the middle 80% of its filled states, over all its element's atoms, and its marks are the means around their 10% and 90% points. Its count includes its share of the bonds, so a formally empty shell has one too.", "Energies are from the Fermi level, and states are counted down to −12 eV, or −17 for Cr 3d. A shell may have gaps between its marks, so its centre is a mean and needn't be a level. Weight in a distant band can pull a mark far out, and the centre too.", "Densities of states are of both spins, and are converged to about 5%, except beside narrow peaks and in dips. Those at the Fermi level are averaged over about 0.1 eV, so beside a steep edge they take in its tail.", "The rest of the states lies in shells that aren't named, such as most elements' outer s, or in no orbital, as between the atoms. Most metals' empty p shells aren't projected on, so their neighbours' counts and shares take in part of that weight.", "These states are calculated without spin–orbit coupling, which would split Pt 5d.", "The remaining notes are on the crystal's structure and ground state.", "r²SCAN puts the magnetic metals Cr, Fe and Co too low in energy beside many of their compounds, so one that has been made can seem unstable, most of all where that element is among its competing phases.", "r²SCAN can give a metal moments that are too large, or that the real one lacks, and can choose the wrong order."], "values": {"filled_shells": {"Cr 3d": {"electrons_per_atom": 4.9, "centre_eV": -2.76, "lower_mark_eV": -5.4, "upper_mark_eV": -1.0}, "Fe 3d": {"electrons_per_atom": 6.7, "centre_eV": -3.07, "lower_mark_eV": -5.2, "upper_mark_eV": -0.9}, "Pt 5d": {"electrons_per_atom": 9.0, "centre_eV": -4.43, "lower_mark_eV": -6.0, "upper_mark_eV": -2.0}}, "states_at_the_fermi_level_per_eV_per_atom": 0.36, "mean_states_per_eV_per_atom_in_ranges_from_the_fermi_level": {"−1.5 to 0 eV": 0.77, "−0.3 to 0 eV": 0.39, "0 to 0.3 eV": 0.38, "0 to 1.5 eV": 1.13}, "shares_at_the_fermi_level_percent": {"Fe 3d": 64, "Cr 3d": 15, "Pt 5d": 6, "the rest": 15}, "states_at_the_fermi_level_per_eV_per_atom_of_its_element": {"Cr 3d": 0.21, "Fe 3d": 0.45, "Pt 5d": 0.09}}, "structure": {"cell": {"a": 3.711, "c": 3.824}, "sites": [["Cr", "1a", 0, 0, 0], ["Fe", "2e", 0, 0.5, 0.5], ["Pt", "1c", 0.5, 0.5, 0]], "relaxed_in": "r²SCAN", "starting_structure": "a calculated one from the Alexandria database"}, "ground_state": {"method": "r²SCAN", "program": "our DFT code", "energy_above_hull_meV_per_atom": 28, "magnetic_order": "ferrimagnetic"}, "notes_on_the_results": {"notes": ["Within 1.5 eV of the Fermi level the density of states, per eV and atom and averaged over about 0.1 eV, is highest (1.95) at +1.20 eV. Within 1.5 eV of the Fermi level it is lowest (0.36) at the Fermi level."]}, "run_times": {"this_property": ["Our DFT code, r²SCAN single point with density of states (4 atoms, 900 k-points, 5,508-point k-mesh for the density of states, spin-polarised): 59 s on 4 vCPUs (AMD EPYC)."]}}